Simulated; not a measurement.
{"formula": "Ni7Rh2Cu2", "space_group": "P-1", "property": "relaxed structure and formation energy", "method": {"name": "r²SCAN", "program": "dft", "known_error": "On magnetic metals in our tests, it missed measured formation enthalpies by 0.08 eV per atom and volumes by 2% on average. Its competing phases and elements may have used any of our builds. Put on one zero, their energies agreed within 0.13 meV per atom in nine of ten, but about one magnetic run in fifty ended in another state."}, "notes": ["A learned potential took the relaxation's first steps, and DFT finished it. No distortion of lower symmetry was looked for, except any that an order of spins or orbitals brings, so the crystal may be unstable against one.", "The hull is built from a list of measured and predicted phases of these elements, in the same method. Most of those were relaxed by a learned potential and then loosely by DFT, which in a few left the potential's cell as it was.", "In our tests the cohesive energies of 22 transition metals missed by 0.4 eV per atom on average, and a compound carries its elements' errors in proportion.", "The states at the Fermi level are averaged over about 0.1 eV.", "A label such as Ni1 counts that element's sites, in the structure's order.", "The formation energy is relative to ferromagnetic fcc Ni, fcc Rh and fcc Cu.", "Our list of phases has no other structure of this formula, so none was compared.", "The calculation leaves out spin–orbit coupling, which is strong on Rh, and can change or remove the moments, and with them the order and any gap.", "r²SCAN can give a metal moments that are too large, or that the real one lacks, and can choose the wrong order."], "structure": {"cell": {"a": 4.363, "b": 5.643, "c": 5.665, "alpha": 107.58, "beta": 97.09, "gamma": 104.81}, "sites": [["Ni", "1a", 0, 0, 0], ["Ni", "2i", 0.1816, 0.7357, 0.6423], ["Ni", "2i", 0.2736, 0.0853, 0.4563], ["Ni", "2i", 0.4582, 0.8276, 0.0951], ["Rh", "2i", 0.3638, 0.4513, 0.2707], ["Cu", "2i", 0.0849, 0.3564, 0.8133]], "relaxed_in": "r²SCAN", "before_relaxation": {"source": "a calculated one from the Alexandria database", "space_group": "P-1", "cell": {"a": 4.418, "b": 5.71, "c": 5.719, "alpha": 107.48, "beta": 97.07, "gamma": 104.85}, "sites": [["Ni", "1a", 0, 0, 0], ["Ni", "2i", 0.1814, 0.7349, 0.6414], ["Ni", "2i", 0.2736, 0.0862, 0.4563], ["Ni", "2i", 0.4575, 0.8272, 0.095], ["Rh", "2i", 0.364, 0.4506, 0.2705], ["Cu", "2i", 0.0846, 0.3564, 0.8133]]}}, "values": {"formation_energy_eV_per_atom": 0.036, "energy_above_hull_meV_per_atom": 38, "cohesive_energy_eV_per_atom": 4.62, "band_gap_eV": 0.0, "states_at_fermi_level_per_eV_per_atom": 0.96, "unenhanced_sommerfeld_coefficient_mJ_per_K2_per_mol_of_atoms": 2.26, "density_g_per_cm3": 9.85, "volume_Å3_per_atom": 11.4, "magnetic_order": "ferromagnetic", "kind_of_order_is_decided_in_this_method": true, "net_moment_μB_per_formula_unit": 6.87, "dimensions_of_bonding": 3, "is_polar": false, "nearest_neighbours_Å": {"Ni–Ni": 2.45, "Ni–Cu": 2.47, "Ni–Rh": 2.52}, "neighbours": {"Ni1": "8 Ni (2 at 2.48, 4 at 2.51 and 2 at 2.56 Å), 2 Cu at 2.51 Å and 2 Rh at 2.52 Å [cuboctahedron]", "Ni2": "7 Ni at 2.45 to 2.61 Å, 3 Rh (1 at 2.52, 1 at 2.54 and 1 at 2.58 Å) and 2 Cu at 2.53 and 2.57 Å [cuboctahedron]", "Ni3": "8 Ni at 2.47 to 2.56 Å, 2 Cu at 2.47 and 2.51 Å and 2 Rh at 2.55 and 2.56 Å [cuboctahedron]", "Ni4": "7 Ni at 2.45 to 2.53 Å, 3 Cu (1 at 2.52, 1 at 2.54 and 1 at 2.62 Å) and 2 Rh at 2.53 and 2.57 Å [cuboctahedron]", "Rh": "8 Ni at 2.52 to 2.58 Å, 3 Cu (1 at 2.53, 1 at 2.54 and 1 at 2.56 Å) and 1 Rh at 2.55 Å [cuboctahedron]", "Cu": "8 Ni at 2.47 to 2.62 Å, 3 Rh (1 at 2.53, 1 at 2.54 and 1 at 2.56 Å) and 1 Cu at 2.57 Å [cuboctahedron]"}, "lowest_mixture_of_other_formulas": [{"formula": "Ni4Rh", "space_group": "I4/m", "share_of_atoms": 0.795, "formation_energy_eV_per_atom": -0.002, "structure_is_from": "Alexandria"}, {"formula": "Cu", "share_of_atoms": 0.182}, {"formula": "Rh", "share_of_atoms": 0.023}], "energy_above_that_mixture_meV_per_atom": 38}, "run_times": {"relaxation_and_ground_state": ["The learned potential PET-OMat, first guess at the structure, which DFT may not use (11 atoms): 7 s on 4 vCPUs (AMD EPYC).", "r²SCAN single point (11 atoms, 80 k-points, spin-polarised): 29 s on 4 vCPUs (AMD EPYC).", "r²SCAN single point, 42 runs: from 11 s (11 atoms, 378 k-points, light settings) to 2.1 min (44 atoms, 96 k-points, spin-polarised, light settings) on 16 vCPUs, summing to 34 min.", "r²SCAN relaxation, 3 runs (spin-polarised): from 35 s (11 atoms, 360 k-points, 5 steps) to 85 s (22 atoms, 168 k-points, 6 steps) on 16 vCPUs (AMD EPYC), summing to 2.9 min.", "r²SCAN single point, 3 runs (22 atoms, spin-polarised, light settings): from 93 s (189 k-points) to 3.9 min (192 k-points) on 16 vCPUs (AMD EPYC), summing to 7.1 min.", "r²SCAN single point, 2 runs (22 atoms, 192 k-points, spin-polarised, light settings): 13 to 20 min each on 32 vCPUs.", "r²SCAN single point, with its SCF unconverged, 2 runs (22 atoms, 192 k-points, spin-polarised, light settings): 4.0 to 7.2 min each on 16 vCPUs (AMD EPYC).", "r²SCAN single point with band energies, 3 runs (11 atoms, 768 k-points, spin-polarised): from 63 s (bands at 312 k-points) to 74 s (bands at 311 k-points) on 16 vCPUs (AMD EPYC), summing to 3.5 min.", "Together these used 33 vCPU-hours."]}}